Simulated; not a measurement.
{"formula": "Ca2YSn9", "space_group": "P4/mmm", "property": "Bader charges", "method": {"name": "r²SCAN, with Bader's analysis of the density", "program": "our DFT code", "known_error": "In our tests on over 100 crystals, our DFT code's and VASP's mean charges of an element differed by 0.01 e in the median, and by about 0.3 e at most, in perchlorates, where our DFT code's match a calculation with all the electrons."}, "notes": ["Sites are numbered by element in the order of the structure's list, and are given only where an element's atoms differ by 0.05 e or more.", "A Bader charge is not an oxidation state: in a salt it's usually smaller, and in an alloy it also counts how the atoms share the space.", "Our own script averages the atoms' charges, and gives any maximum of the density on a bond between two like atoms of a non-metal or metalloid to those atoms.", "Electrons between the atoms, as in an electride, count as an atom's unless the density has a maximum there.", "The values leave out spin–orbit coupling.", "The remaining notes are on the crystal's structure and ground state.", "r²SCAN puts grey tin, the reference for Sn, about 0.1 eV per atom too far below white tin, the metal (against the real difference in Mehl et al., arXiv:2010.07168). So a metal's formation energy can be about 0.1 eV too high for each Sn atom, as our fit to measured intermetallics also finds, with a wide scatter. That changes its energy above the hull only where elemental Sn is a competing phase."], "structure": {"cell": {"a": 4.719, "c": 14.155}, "sites": [["Ca", "2g", 0, 0, 0.3318], ["Y", "1a", 0, 0, 0], ["Sn", "1c", 0.5, 0.5, 0], ["Sn", "2e", 0, 0.5, 0.5], ["Sn", "2h", 0.5, 0.5, 0.3346], ["Sn", "4i", 0, 0.5, 0.1659]], "relaxed_in": "r²SCAN", "starting_structure": "a calculated one from the Alexandria database"}, "values": {"mean_charges_e": {"Ca": 1.33, "Y": 1.56, "Sn": -0.47}, "charges_of_unlike_sites_e": {"Sn1": -0.52, "Sn2": -0.43, "Sn3": -0.44, "Sn4": -0.49}, "mean_basin_volumes_Å3": {"Ca": 14.3, "Y": 17.3, "Sn": 29.9}}, "ground_state": {"method": "r²SCAN", "program": "our DFT code", "energy_above_hull_meV_per_atom": 55, "magnetic_order": "none"}, "run_times": {"this_property": ["Our DFT code, r²SCAN single point with Bader charges (12 atoms, 288 k-points): 35 s on 4 vCPUs (AMD EPYC)."]}}